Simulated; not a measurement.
{"property": "core-level binding energies and their shifts (XPS)", "molecule": "GaEt3", "molecule_name": "triethylgallium", "structure_from": "One conformer of a single free molecule, which r²SCAN+rVV10 in our DFT code relaxed from the learned potential OrbMol's. Some such vapours are largely dimers, and some of these compounds may never have been made.", "series": ["Core levels of compounds of Ga, as free molecules, changing the ligands", "Core levels of the compounds MEt3, as free molecules, changing the central atom M"], "definition": "A binding energy is the energy that takes one electron out of that atom's core shell, with the other electrons relaxed and the nuclei held, as in the main line of an X-ray photoelectron spectrum (XPS). It counts from the vacuum level. A shift is this line less the other, so that a positive one is a higher binding energy. Its initial-state part is the change in the depth of the shell's Kohn–Sham level without a hole, and its final-state part is the rest, which is negative where the hole is better screened. Satellites, multiplets and vibrations are left out.", "method": "Plane-wave PAW DFT in VASP 6.6.1, in r²SCAN, HSE06, RPBE and PBEsol, all on that one structure, with a cutoff of 450 eV, real-space projectors, Gaussian smearing of 0.05 eV and a cube 17 Å wide, with the Coulomb kernel cut off. The PAW files are Ga_d, C and H. Each energy is the difference of two self-consistent total energies, with and without the hole (ΔSCF). The hole is spherical and has no spin, and the rest of the core is frozen. The runs have no spin. The electron leaves the molecule. With a hole the bands' fillings are held, with few or no empty bands, so VASP's warnings of too few bands and of their order are expected. The energy is minimised until a step gains under 3 meV, or for at most 40 steps (twice, if those still gain over 30), in PBEsol from the ground state's orbitals, and then in each other functional from the last one's. That aims at the state which grows out of the ground state, though where the hole pulls an empty level down, electrons can drift into it. Charges are Bader's, from critic2, and count the hole's own. They're only a rough guide to a shift, since a hole makes its atom's basin swell, and the border between two atoms of one element moves easily.", "scale": "The calculation gives only differences, so each functional is made to match one measured line of each element, which no shift depends on: Ga 2p3/2 at 1116.4 eV from the Fermi level in gallium (as given by the X-Ray Data Booklet), with HSE06 made to match r²SCAN on GaMe3 gas instead; C 1s at 290.84 eV in CH4 gas (as given by Wang and Chong, 2025). ", "known_errors": "Our lab check was on free molecules. r²SCAN missed 90 measured shifts between two gases or two atoms of one by 0.14 eV on average, or 7% of their mean size (HSE06 by 0.16 eV, RPBE by 0.21 eV and PBEsol by 0.17 eV), and by 0.8 at most, and had the right sign in 86 of the 86 of 0.2 eV or more. That met our own marks. It didn't cover all of this molecule's elements. The scale of Ga is set in a metallic crystal, and carries over to other materials less well. On such scales r²SCAN's binding energies of gases were off from measurements by -0.1 to +0.1 eV for Sn, -1.2 to -0.3 eV for Ti, -1.1 to -0.3 eV for Cr, +0.3 to +0.4 eV for Fe and +0.2 to +0.9 eV for Co (at most 0.3%), and no other element was tested. A distance between such a line and another element's has that error too, and shifts between like compounds should be surer. On the molecules by which we chose the PAW files, r²SCAN's shifts differed on average from those of all-electron PySCF, whose whole core relaxes, by 0.04 eV for Ga (2%; 4 molecules; 0.29 eV in the final-state part alone) and 0.05 eV for C (1%; 10 molecules; 0.03 eV in the final-state part alone). A line also depends on its structure: bonds 0.02 Å shorter moved one molecule's Hf 4f by 0.22 eV.", "lines": [{"line": "Ga 2p3/2", "atom": "Ga1", "which_is": "Ga bonded to 3 C", "atoms_like_it_with_itself": 1, "bond_lengths_ang": {"C": [1.97, 1.97, 1.97]}, "binding_energy_eV": {"r²SCAN": 1122.76, "HSE06": 1122.77, "RPBE": 1122.61, "PBEsol": 1122.66}, "shifts": [{"from": "free GaMe3's Ga bonded to 3 C", "eV": {"r²SCAN": -0.4, "HSE06": -0.39, "RPBE": -0.4, "PBEsol": -0.41}, "initial-state_part_in_r²SCAN_eV": -0.13, "final-state_part_in_r²SCAN_eV": -0.27}], "in_r²SCAN": {"bader_charge_without_and_with_the_hole_e": [1.21, 1.46]}}, {"line": "C 1s", "atom": "C2", "which_is": "C bonded to 3 H and C", "atoms_like_it_with_itself": 3, "bond_lengths_ang": {"H": [1.09, 1.09, 1.09], "C": [1.53]}, "binding_energy_eV": {"r²SCAN": 290.32, "HSE06": 290.33, "RPBE": 290.27, "PBEsol": 290.34}, "shifts": [{"from": "free CH4's C bonded to 4 H", "eV": {"r²SCAN": -0.52, "HSE06": -0.51, "RPBE": -0.57, "PBEsol": -0.5}, "initial-state_part_in_r²SCAN_eV": 0.18, "final-state_part_in_r²SCAN_eV": -0.7}], "in_r²SCAN": {"bader_charge_without_and_with_the_hole_e": [-0.02, -1.08]}}, {"line": "C 1s", "atom": "C3", "which_is": "C bonded to 2 H, C and Ga", "atoms_like_it_with_itself": 3, "bond_lengths_ang": {"H": [1.1, 1.1], "C": [1.53], "Ga": [1.97]}, "binding_energy_eV": {"r²SCAN": 289.48, "HSE06": 289.51, "RPBE": 289.45, "PBEsol": 289.61}, "shifts": [{"from": "free CH4's C bonded to 4 H", "eV": {"r²SCAN": -1.36, "HSE06": -1.33, "RPBE": -1.39, "PBEsol": -1.23}, "initial-state_part_in_r²SCAN_eV": 0.01, "final-state_part_in_r²SCAN_eV": -1.37}], "in_r²SCAN": {"bader_charge_without_and_with_the_hole_e": [-0.34, -1.17]}}], "agreement_of_the_functionals": {"shifts_whose_sign_they_agree_on": 3, "shifts_whose_sign_they_disagree_on": 0, "their_mean_span": "0.08 eV, or 11% of the shifts' mean size"}, "structure": {"about": "In Å. The atoms with lines are numbered.", "atoms": ["Ga1 0.00 0.00 0.00", "C2 0.03 2.66 -1.31", "C3 -0.79 1.77 -0.38", "C -2.35 -0.83 1.60", "C -0.97 -1.29 1.13", "H -2.85 -1.57 2.23", "H -2.29 0.09 2.18", "H -3.02 -0.62 0.76", "H -1.05 -2.23 0.57", "H -0.33 -1.53 1.98", "H 0.18 2.19 -2.28", "H -0.44 3.63 -1.48", "H 1.03 2.85 -0.90", "H -0.96 2.26 0.58", "H -1.79 1.61 -0.78", "C 2.26 -1.88 -0.40", "C 1.77 -0.47 -0.74", "H 2.33 -2.03 0.68", "H 1.57 -2.64 -0.78", "H 3.24 -2.09 -0.83", "H 1.73 -0.32 -1.82", "H 2.48 0.28 -0.38"]}, "run_times": ["the ground state of a molecule in VASP, in PBEsol and then RPBE and then r²SCAN and then HSE06 (22 atoms): 191 s on 16 vCPUs (Intel Xeon).", "a core hole of a molecule in VASP, in PBEsol and then RPBE and then r²SCAN and then HSE06, 3 runs (22 atoms): 154 to 213 s each on 16 vCPUs (Intel Xeon)."]}